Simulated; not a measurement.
{"formula": "C16H11Cl2NOS", "space_group": "P-1", "property": "orbital make-up of the electronic states", "method": {"name": "r²SCAN+rVV10, with Löwdin's projections of the states", "program": "our DFT code", "known_error": "In our tests on 61 crystals, our DFT code and VASP agreed within 0.05 eV on a centre and 1 point on a share nine times in ten, but another choice of orbitals often changes a share by 10 to 60% of itself, and typically moves a centre by 0.1 eV, or by 0.3 for an early metal's d and 0.7 for a metal's p."}, "notes": ["Our DFT code projects the states on free atoms' orbitals, made orthogonal by Löwdin's method, and our own script averages over energy, so counts and shares are approximate.", "A shell's centre is the mean energy of the middle 80% of its filled states, over all its element's atoms, and its marks are the means around their 10% and 90% points. Its count includes its share of the bonds, so a formally empty shell has one too.", "Energies are from the valence-band top, and states are counted down to −12 eV. A shell may have gaps between its marks, so its centre is a mean and needn't be a level. Weight in a distant band can pull a mark far out, and the centre too.", "The shares of the highest filled and the lowest empty state are means over any states that are degenerate with them. Those within 0.3 eV can differ, since a flatter band nearby can outweigh that state.", "The rest of the states lies in shells that aren't named, such as most elements' outer s, or in no orbital, as between the atoms.", "The remaining notes are on the crystal's structure and ground state.", "In a crystal of molecules, the gap in r²SCAN+rVV10 was typically 35 to 45% narrower than by G₀W₀ in our tests."], "caution": "Some of these results are doubtful; see the notes after them.", "structure": {"cell": {"a": 7.854, "b": 9.338, "c": 9.854, "alpha": 89.89, "beta": 76.86, "gamma": 83.05}, "sites": [["C", "2i", -0.0026, 0.1359, 0.1326], ["C", "2i", 0.0032, 1.0007, 0.8126], ["C", "2i", 0.1541, 0.7922, 0.9002], ["C", "2i", 0.1551, 0.0685, 0.7902], ["C", "2i", 0.2, 0.5888, 0.0619], ["C", "2i", 0.2564, 0.4335, 0.6021], ["C", "2i", 0.2825, 0.311, 0.5166], ["C", "2i", 0.307, 0.9968, 0.8205], ["C", "2i", 0.3083, 0.8581, 0.8733], ["C", "2i", 0.3143, 0.5986, 0.2776], ["C", "2i", 0.3322, 0.6439, 0.1279], ["C", "2i", 0.3889, 0.4593, 0.6676], ["C", "2i", 0.4346, 0.2141, 0.4987], ["C", "2i", 0.4384, 0.7585, 0.4303], ["C", "2i", 0.4553, 0.6348, 0.3467], ["C", "2i", 0.4698, 0.708, 0.0597], ["H", "2i", 0.0434, 0.6027, 0.9299], ["H", "2i", 0.1162, 0.9453, 0.2113], ["H", "2i", 0.1161, 0.1884, 0.1135], ["H", "2i", 0.1561, 0.176, 0.7487], ["H", "2i", 0.1359, 0.5074, 0.616], ["H", "2i", 0.1847, 0.6452, 0.3383], ["H", "2i", 0.3123, 0.4819, 0.278], ["H", "2i", 0.3731, 0.5564, 0.7317], ["H", "2i", 0.4281, 0.0462, 0.8014], ["H", "2i", 0.4526, 0.1181, 0.4335], ["H", "2i", 0.426, 0.2767, 0.8876], ["O", "2i", 0.1409, 0.4762, 0.1071], ["N", "2i", 0.1432, 0.653, 0.9537], ["S", "2i", 0.4861, 0.2328, 0.1114], ["Cl", "2i", 0.1209, 0.2738, 0.4324], ["Cl", "2i", 0.2546, 0.8866, 0.4481]], "relaxed_in": "r²SCAN+rVV10", "starting_structure": "a measured one from the Crystallography Open Database"}, "values": {"filled_shells": {"C 2p": {"electrons_per_atom": 2.7, "centre_eV": -5.14, "lower_mark_eV": -9.6, "upper_mark_eV": -1.3}, "H 1s": {"electrons_per_atom": 0.7, "centre_eV": -6.03, "lower_mark_eV": -10.0, "upper_mark_eV": -3.4}, "O 2p": {"electrons_per_atom": 4.7, "centre_eV": -3.54, "lower_mark_eV": -7.1, "upper_mark_eV": -1.1}, "N 2p": {"electrons_per_atom": 3.7, "centre_eV": -6.1, "lower_mark_eV": -11.0, "upper_mark_eV": -1.1}, "S 3p": {"electrons_per_atom": 3.9, "centre_eV": -3.02, "lower_mark_eV": -7.3, "upper_mark_eV": -0.1}, "Cl 3p": {"electrons_per_atom": 5.0, "centre_eV": -3.56, "lower_mark_eV": -6.8, "upper_mark_eV": -1.7}}, "shares_within_0.3_eV_of_the_valence_band_top_percent": {"C 2p": 44, "S 3p": 40, "N 2p": 8, "H 1s": 3, "O 2p": 1, "the rest": 2}, "shares_within_0.3_eV_of_the_conduction_band_bottom_percent": {"C 2p": 73, "O 2p": 11, "N 2p": 4, "S 3p": 3, "H 1s": 2, "the rest": 7}, "shares_of_the_highest_filled_state_percent": {"C 2p": 48, "S 3p": 35, "N 2p": 10, "O 2p": 3, "H 1s": 2, "the rest": 2}, "shares_of_the_lowest_empty_state_percent": {"C 2p": 71, "O 2p": 13, "N 2p": 5, "S 3p": 3, "H 1s": 2, "the rest": 7}}, "ground_state": {"method": "r²SCAN+rVV10", "program": "our DFT code", "energy_above_hull_meV_per_atom": 261, "magnetic_order": "none"}, "notes_on_the_results": {"notes": ["What a shell has below the lowest energy that is counted, as in the 2s bands of N, O and F, is left out, so its count can be short. That limit may run through a band here, so the marks and centres of N 2p may depend on it.", "The remaining notes are on the crystal's structure and ground state.", "Its volume ends 6% smaller than in the measured structure from which it began. The calculation leaves out thermal and zero-point expansion."]}, "run_times": {"this_property": ["Our DFT code, r²SCAN+rVV10 single point with density of states (64 atoms, 36 k-points, 288-point k-mesh for the density of states): 3.4 min on 16 vCPUs (Intel Xeon)."]}}